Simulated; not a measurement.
{"film": "amorphous In–Ga oxide (In:Ga = 1:1)", "defect": "an oxygen vacancy", "series": "Oxygen vacancies in amorphous In–Ga oxide (In:Ga = 1:1), from site to site", "method": "Plane-wave PAW DFT in our DFT code, at the one k-point (¼, ¼, ¼) and at the film's own fixed lattice. r²SCAN found the structures, with the middle of a smooth cutoff at 330 eV in the searches and then at 540 eV. HSE06, DD-PBE0 and HISS are single points at those structures, at 510 eV. DD-PBE0 has 1/ε∞ = 0.275 of exact exchange, by the film's calculated ε∞, and HISS is a double range-separated hybrid. An even number of electrons was relaxed without spin, and then tested for a lower magnetic state in r²SCAN, but in the hybrids only at saddles with a narrow gap. \"HSE06, relaxed\" is no single point, but has each structure converged again in HSE06. At each charge DFT relaxed starting structures about the site, and for a full shell that stayed there a learned potential proposed more. The lowest form at the site was taken, which needn't be the lowest in the cell. Where hops were searched, it then settled, step by step, into any lower minimum that it reaches with its electrons kept, either over less than 0.2 eV or, if that minimum is no hop away, by a way no higher than its lowest hop. Values are for the settled form unless they say otherwise. A vacancy lies at that O site of the perfect film which is left over when all O are matched to those by the least movement, so it can move while trapped electrons stay on some of the same metals. An ionised one often settles at another site, and its main level then includes that move. Annealing, which wasn't done, would let an ionised one find lower sites and the glass close up further about it, and so raise its levels. A formation energy has the Fermi level at the conduction edge, counts O from ½O₂ and H from ½H₂ at rest, and has Kumagai and Oba's correction for a charge's images. A level (q/q′) is the Fermi level at which those charges tie. Levels are counted from the same method's conduction edge in the perfect cell, with its atoms at rest, so a negative one is in the gap and a positive one in the band. That edge is at Γ, from a 2×2×2 mesh. Electrons that spread over more than a quarter of the atoms are the band's, and give no value. Atoms' shares and charges, lengths and harmonic wavenumbers are r²SCAN's. A free energy adds the ideal gas and three modes for each atom that comes or goes, and no other change in the film's vibrations or edges. To see whether the glass itself had relaxed, each full shell's form was undone, with any missing O put back in the best of up to 25 holes. A form one hop away wasn't, and may include such a gain. It's the end of one of the lowest few hops, and others may end lower. In, Ga and Zn count as bonded to O within 2.65, 2.35 and 2.5 Å, and to H within 2.45, 2.2 and 2.25. A bond to O is broken or made if it passes that by 0.15 Å on both sides. Coordinates are in Å from the O, the vacant site, the H or the middle of two H.", "film's_making": "The film is modelled by 8 cubic, periodic and stoichiometric cells of 180 atoms, with no surface and no hydrogen of their own. A learned potential cooled each from a melt, at 10 K/ps from 1,900 to 700 K, at no pressure. r²SCAN relaxed the cells to zero pressure, though a cube keeps a shear stress of about 1 GPa, and aged them: it put a vacancy (neutral, and +2) or a proton at each O, or a hydride beside each metal atom, relaxed, undid that and relaxed again, and kept any form that was over 0.04 eV lower with no O–O or metal–metal bond. A wider search can still find lower ones. A sputtered or ALD film isn't made so, and its structure may differ.", "known_errors": "At 34 sites r²SCAN's search was repeated with twice the effort and another seed. Of their 60 forms, 49 kept their energy within 0.05 eV. Seven came out lower, by up to 0.4 eV (about 30% of r²SCAN's gap), and four higher, by up to 0.75. Forms in five compositions were relaxed again in cells eight times as large, in r²SCAN at the lower cutoff and with no new search. Some bare vacancies then gave their electrons to the band, and fell by 0.4 to 1.5 eV (30% of r²SCAN's gap or more), so the small cell can hold forms that a film wouldn't. They were all three neutral ones whose filled level lay within 0.3 eV of the conduction edge, three of 13 from there to 0.7, and seven of nine at +1 within 0.6, but none of 13 deeper forms. With electrons kept at the defect, 39 levels moved by 0.05 eV (root mean square; 4% of that gap), and 81 formation energies by 0.06, but 20 others, in which more than five atoms move over 0.5 Å, by 0.18 (15%). At the same structures, 16 r²SCAN levels differed in VASP by 0.04 eV, and 40 formation energies by 0.07 (root mean squares; 3 and 5% of the gap). From each method's conduction edge, 29 levels lay on average 0.57 eV higher in r²SCAN than in the RPA with G₀W₀'s edge, and 0.40 higher in HSE06 (19 and 14% of G₀W₀'s gap). DD-PBE0's and HISS's differed from the RPA's by 2 and 5% of it (root mean squares), though their gaps are 17% wider. Where the ionised vacancy barely stays at its site, how far it settles depends on the search. ", "lab_check": "We found no measured thermodynamic level or formation energy of this defect in an amorphous film, so those and their trends with composition are unchecked. In crystalline ZnO, each method makes the vacancy deep, with no stable +1 charge, as is observed. Its filled level's depth there was 32% (1.0 eV) less than its absorption peak's energy in HSE06, which misses our bar of 0.8 eV, and 9 to 11% less in DD-PBE0 and HISS. With no bar set, 53 neutral vacancies' filled levels in amorphous InGaZnO₄ were compared with the mean optical depths of states in two sorts of transistor, which were put down to vacancies only by comparison with DFT. On average HSE06's were 17 and 31% too shallow, DD-PBE0's 36 and 13% too deep, and HISS's within 15%. HSE06's gap of amorphous InGaZnO₄ is 21% under measured ones, and DD-PBE0's and HISS's are 8 to 9% over.", "cell": {"atoms": "In36 Ga36 O108", "side_Å": 13.31, "film's_density_g/cm³": 6.02}, "site": "cell 4, site 91 (In3Ga), an O that was chosen at random, apart from its cell's others", "that_O_in_the_perfect_film": {"its_metals_(and_how_many_O_each_has)": "Ga at 1.90 Å (4 O), In at 2.16 Å (5 O), In at 2.20 Å (6 O), In at 2.39 Å (6 O)", "Bader_charge_e": -1.31, "electron's_potential_energy_over_the_mean_at_O_eV": -0.72, "atoms_within_3.5_Å_xyz": "O 0.00 0.00 0.00; Ga 0.79 1.08 -1.36; In 0.36 -2.12 -0.24; In -1.83 0.90 0.82; In 0.97 -0.01 2.18; O 1.96 1.63 1.19; O 0.78 -2.13 1.87; O 2.53 0.59 -1.38; O -1.06 0.43 2.84; O 0.03 0.75 -2.97; O -0.88 2.82 1.03; O -3.09 -0.71 0.44; O -2.21 1.99 -1.21; O -0.05 -2.35 -2.28; O 0.66 2.95 -1.32; Ga 3.27 0.50 0.30; O -1.20 -3.20 0.52; Ga -1.78 1.10 -2.79"}, "cell's_gap_eV": {"r²SCAN": 1.42, "HSE06": 2.5, "DD-PBE0": 3.45, "HISS": 3.5, "HSE06, relaxed": 2.54}, "calculated_static_permittivity_in_the_correction": 12.9, "charges": [{"charge": "+2", "starting_structures": "31, of which 12 went to another place or bonding", "has_settled_at_another_O_site": {"its_metals_(and_how_many_O_each_has)": "Ga at 1.95 Å (5 O), In at 2.11 Å (6 O), In at 2.16 Å (6 O)", "Bader_charge_e": -1.32, "electron's_potential_energy_over_the_mean_at_O_eV": 0.26}, "from_the_chosen_site_Å": 2.81, "film's_change": {"furthest_move": "O by 2.42 Å", "move_over_0.5_Å": "7 O, 3 In and 1 Ga", "bonds_broken": "6 In–O and 2 Ga–O", "bonds_made": "8 In–O and 1 Ga–O"}, "atoms_within_3.5_Å_xyz": "O -1.82 -1.25 -0.96; Ga 1.58 -1.62 -1.09; In -1.23 -1.99 0.94; O 0.94 -2.35 0.45; O 0.72 -0.70 -2.41; In -0.66 2.46 -0.70; Ga -1.09 -0.44 -2.44; O 2.21 -0.23 1.75; O -0.54 -1.18 2.71; O 2.94 -0.31 -0.87; O -1.25 1.46 -2.47; O -2.82 1.36 -0.17; O 1.35 2.50 -1.50; O -0.27 3.02 1.24; In 0.91 0.34 3.29", "formation_energy_eV": {"r²SCAN": 3.7, "HSE06": 3.75, "DD-PBE0": 4.57, "HISS": 4.75, "HSE06, relaxed": 3.79}, "of_which_the_images'_correction_in_r²SCAN_eV": 0.34, "a_lower_form_one_hop_away": {"hop": "the vacancy moves", "barrier_in_r²SCAN_eV": 0.55, "formation_energy_eV": {"r²SCAN": 2.32, "HSE06": 2.48, "DD-PBE0": 3.31, "HISS": 3.46, "HSE06, relaxed": 2.55}}, "formation_energy_at_the_chosen_site,_before_it_settles_eV": {"r²SCAN": 4.52, "HSE06": 4.81, "DD-PBE0": 5.69, "HISS": 6.13, "HSE06, relaxed": 4.89}}, {"charge": "+1", "starting_structures": "5, of which 3 gave electrons to the conduction band", "trapped_electrons": {"of_the_highest_filled_level": "In with 4 O has 22% (and gains 0.35 e), In with 5 O has 12% (and gains 0.20 e), In with 5 O has 6% (and gains 0.12 e)", "closest_of_those_metals": "In–In at 3.25 Å, against 3.27 in the perfect film"}, "film's_change": {"furthest_move": "Ga by 1.30 Å", "move_over_0.5_Å": "1 Ga and 1 O", "bonds_made": "2 Ga–O"}, "trapped_electrons'_Kohn–Sham_level_eV": {"r²SCAN": -0.67, "HSE06": -1.15, "DD-PBE0": -1.98, "HISS": -1.66, "HSE06, relaxed": -1.14}, "formation_energy_eV": {"r²SCAN": 4.96, "HSE06": 4.99, "DD-PBE0": 5.46, "HISS": 5.87, "HSE06, relaxed": 5.02}, "of_which_the_images'_correction_in_r²SCAN_eV": 0.1}, {"charge": "0", "starting_structures": "32, of which 2 gave electrons to the conduction band", "trapped_electrons": {"of_the_highest_filled_level": "In with 4 O has 19% (and gains 0.63 e), Ga with 4 O has 12% (and gains 0.43 e), In with 5 O has 6% (and gains 0.20 e)", "closest_of_those_metals": "In–Ga at 3.01 Å, against 3.41 in the perfect film"}, "film's_change": {"furthest_move": "O by 0.48 Å"}, "atoms_within_3.5_Å_xyz": "Ga 0.84 1.05 -1.21; In 0.29 -1.77 -0.30; In -1.81 0.95 0.82; O 1.67 1.44 0.86; In 1.01 -0.06 2.29; O 0.80 -2.11 1.87; O 0.08 0.74 -2.89; O -1.03 0.44 2.81; O 2.63 0.73 -1.47; O -0.88 2.86 1.03; O -3.08 -0.66 0.43; O -2.20 2.00 -1.20; O 0.64 2.95 -1.33; Ga 3.28 0.41 0.23; O -0.11 -2.39 -2.31; O -1.13 -3.11 0.44; Ga -1.72 1.10 -2.78", "trapped_electrons'_Kohn–Sham_level_eV": {"r²SCAN": -1.09, "HSE06": -1.7, "DD-PBE0": -2.55, "HISS": -2.29, "HSE06, relaxed": -1.67}, "formation_energy_eV": {"r²SCAN": 4.48, "HSE06": 4.27, "DD-PBE0": 4.35, "HISS": 4.81, "HSE06, relaxed": 4.27}, "a_lower_form_one_hop_away": {"hop": "the vacancy moves", "barrier_in_r²SCAN_eV": 0.78, "formation_energy_eV": {"r²SCAN": 4.1, "HSE06": 3.86, "DD-PBE0": 3.92, "HISS": 4.3, "HSE06, relaxed": 3.85}}}], "level_(+2/0)_from_the_conduction_edge_eV": {"r²SCAN": 0.39, "HSE06": 0.26, "DD-PBE0": -0.11, "HISS": 0.03, "HSE06, relaxed": 0.24}, "that_level_with_the_lower_forms_one_hop_away_eV": {"r²SCAN": 0.89, "HSE06": 0.69, "DD-PBE0": 0.31, "HISS": 0.42, "HSE06, relaxed": 0.65}, "stable_charge_at_the_conduction_edge,_before_any_hop": {"r²SCAN": "+2", "HSE06": "+2", "DD-PBE0": "0", "HISS": "+2", "HSE06, relaxed": "+2"}, "those_methods_agree_on_it": false, "levels_with_every_charge_at_the_chosen_site_eV": {"(+2/0)": {"r²SCAN": -0.02, "HSE06": -0.27, "DD-PBE0": -0.67, "HISS": -0.66, "HSE06, relaxed": -0.31}, "(+2/+1)": {"r²SCAN": 0.44, "HSE06": 0.18, "DD-PBE0": -0.23, "HISS": -0.27, "HSE06, relaxed": 0.14}, "(+1/0)": {"r²SCAN": -0.48, "HSE06": -0.72, "DD-PBE0": -1.11, "HISS": -1.05, "HSE06, relaxed": -0.76}}, "correlation_energy_U_there,_the_second_electron's_level_less_the_first's_eV": {"r²SCAN": -0.91, "HSE06": -0.9, "DD-PBE0": -0.88, "HISS": -0.79, "HSE06, relaxed": -0.89}, "notes": ["In DD-PBE0, the other charge is the stable one after that hop."], "note_on_the_runs": "A run of rough relaxations has up to four, with the time of all and the steps of the longest.", "run_times": ["rough r²SCAN relaxations of a search, in our DFT code, 41 runs (179 to 180 atoms): 67 to 797 s each on 8 vCPUs (AMD EPYC).", "relaxations with a learned potential, and not DFT, 2 runs (179 atoms): 7 s each on one shared H100.", "r²SCAN relaxation and single point, in our DFT code, 4 runs (179 atoms): 279 to 870 s each on 8 vCPUs (AMD EPYC, Intel Xeon).", "single points in HSE06, DD-PBE0, HISS, with the search for lower states, in our DFT code, 4 runs (179 to 180 atoms): 38 to 44 s each on one H200.", "HSE06 relaxation and single point, in our DFT code, 4 runs (179 to 180 atoms): 20 to 25 s each on one H200.", "rough r²SCAN relaxations of a search, in our DFT code, 3 runs (179 atoms): 235 to 493 s each on 4 vCPUs (AMD EPYC, Intel Xeon).", "single points in HSE06, DD-PBE0, HISS, with the search for lower states, in our DFT code (179 atoms): 163 s on one H100.", "HSE06 relaxation and single point, in our DFT code (179 atoms): 72 s on one H100.", "the molecule O₂ in each method, in our DFT code (2 atoms): 256 s on 8 vCPUs (AMD EPYC).", "r²SCAN force constants by finite differences, in our DFT code (180 atoms): 351 s on 8 vCPUs (AMD EPYC).", "rough r²SCAN relaxations of a search, in our DFT code (180 atoms): 12 s on one H200.", "r²SCAN relaxation and single point, in our DFT code (180 atoms): 20 s on one H200.", "single points in r²SCAN, HSE06, DD-PBE0, HISS, with the search for lower states, in our DFT code (180 atoms): 140 s on one H200.", "single points in HSE06, with the search for lower states, in our DFT code (180 atoms): 45 s on one H200."]}